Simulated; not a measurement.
{"formula": "Ba2AlCr2F11", "space_group": "P3_2", "property": "Bader charges", "method": {"name": "r²SCAN+U (U = 1 eV on Cr), with Bader's analysis of the density", "program": "our DFT code", "known_error": "In our tests on over 100 crystals, our DFT code's and VASP's mean charges of an element differed by 0.01 e in the median, and by about 0.3 e at most, in perchlorates, where our DFT code's match a calculation with all the electrons."}, "notes": ["Sites are numbered by element in the order of the structure's list, and are given only where an element's atoms differ by 0.05 e or more.", "A Bader charge is not an oxidation state: in a salt it's usually smaller, and in an alloy it also counts how the atoms share the space.", "Our own script averages the atoms' charges, and gives any maximum of the density on a bond between two like atoms of a non-metal or metalloid to those atoms.", "The remaining notes are on the crystal's structure and ground state.", "In our tests on five chlorides and bromides, the gap in r²SCAN with a U was up to 1.5 eV too narrow. We have tested no fluoride, whose gap may be several eV too narrow.", "r²SCAN+U can choose the wrong magnetic order, or give one to a crystal that really has none."], "caution": "The crystal's structure or ground state is in some doubt; see the notes after the results.", "structure": {"cell": {"a": 7.38, "c": 14.278}, "sites": [["Ba", "3a", 0.0111, 0.1457, 0], ["Ba", "3a", 0.1573, 0.5071, 0.5338], ["Al", "3a", 0.4948, 0.1759, 0.1281], ["Cr", "3a", 0.0282, 0.6908, 0.1073], ["Cr", "3a", 0.4298, 0.1146, 0.6058], ["F", "3a", 0.0189, 0.6113, 0.2415], ["F", "3a", 0.0761, 0.4299, 0.8513], ["F", "3a", 0.1419, 0.0453, 0.8159], ["F", "3a", 0.1605, 0.3673, 0.3128], ["F", "3a", 0.1715, 0.5376, 0.0713], ["F", "3a", 0.2551, 0.2419, 0.6397], ["F", "3a", 0.2853, 0.2288, 0.1572], ["F", "3a", 0.3658, 0.0643, 0.0203], ["F", "3a", 0.4259, 0.2861, 0.4419], ["F", "3a", 0.556, 0.1952, 0.754], ["F", "3a", 0.6019, 0.2788, 0.245]], "relaxed_in": "r²SCAN+U (U = 1 eV on Cr)", "starting_structure": "a calculated one from the Materials Project"}, "values": {"mean_charges_e": {"Ba": 1.77, "Al": 2.63, "Cr": 1.58, "F": -0.85}, "charges_of_unlike_sites_e": {"F1": -0.79, "F2": -0.88, "F3": -0.81, "F4": -0.81, "F5": -0.82, "F6": -0.8, "F7": -0.88, "F8": -0.88, "F9": -0.89, "F10": -0.89, "F11": -0.85}, "mean_basin_volumes_Å3": {"Ba": 23.8, "Al": 3.0, "Cr": 11.1, "F": 13.8}}, "ground_state": {"method": "r²SCAN+U", "program": "our DFT code", "energy_above_hull_meV_per_atom": 31, "magnetic_order": "ferrimagnetic"}, "notes_on_the_results": {"notes": ["The remaining notes are on the crystal's structure and ground state.", "The lowest calculated mixture of competing phases rests on the fitted energy of Cr, with which that metal's compounds are usually off by 0.1 eV for each of its atoms, and seldom by over 0.3. Alloys and other metal-rich compounds of Cr are left out in r²SCAN+U, and one of them might lower the mixture.", "Its opposed Cr moments are equal, as in an antiferromagnet, and it counts as ferrimagnetic only because no symmetry relates their sites."]}, "run_times": {"this_property": ["Our DFT code, r²SCAN+U single point with Bader charges (48 atoms, 72 k-points, spin-polarised): 2.0 min on 16 vCPUs (AMD EPYC)."]}}